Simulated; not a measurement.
{"formula": "Ca2AuAl7", "space_group": "P4mm", "property": "optical response and colour of a metal", "method": {"name": "r²SCAN", "program": "dft", "known_error": "In our tests on 21 metals, its reflectance near 633 nm missed the measured one by 4 percentage points in the median, but by 19 to 28 in copper, TiN and AuAl₂, and in an earlier test by 38 in VN."}, "notes": ["The spectrum is that of independent particles, without local fields or spin–orbit coupling. The free electrons' damping isn't calculated, but taken as 0.1 eV. The transitions between bands are smeared by 0.1 eV, and their lifetimes, which would smooth peaks and dips, are left out.", "A reflectance is a flat surface's at normal incidence, and the colour is that of its mirror reflection in daylight. They and ε are means over polarisations. The film is free-standing and has that mean ε, and the sunlight is AM1.5G. The sphere is far smaller than the wavelength, and a value for a range is a mean over photon energy.", "The lowest plasmon is taken as the first energy at which ε₁ rises through zero with an ε₂ under 2, or under 5 if that zero is sharp. The strongest peak of energy loss can lie far higher. Over 8 eV ε₁ often grazes zero, so the plasmon can be many eV wide, and another zero could have counted. Its energy hasn't been tested against measurement."], "structure": {"cell": {"a": 4.213, "c": 11.52}, "sites": [["Ca", "1a", 0, 0, 0], ["Ca", "1b", 0.5, 0.5, 0.4917], ["Au", "1a", 0, 0, 0.383], ["Al", "1a", 0, 0, 0.6004], ["Al", "1b", 0.5, 0.5, 0.1087], ["Al", "1b", 0.5, 0.5, 0.8854], ["Al", "2c", 0.5, 0, 0.2507], ["Al", "2c", 0.5, 0, 0.7444]], "relaxed_in": "r²SCAN", "starting_structure": "a guess, made by putting other elements into another crystal's structure, and relaxing or resizing it with learned potentials"}, "values": {"unscreened_plasma_energy_of_free_electrons_eV": 4.17, "least_unscreened_plasma_energy_over_polarisations_eV": 1.57, "polarisation_of_plasmon_and_onset": "across c", "lowest_plasmon_eV": 13.35, "interband_onset_eV": null, "reflectance_percent": {"450 nm": 62, "550 nm": 62, "633 nm": 60, "650 nm": 60}, "permittivity_at_633_nm": {"ε1": 2.8, "ε2": 34}, "interband_ε2": {"0.5 eV": 36, "0.75 eV": 38, "1 eV": 31, "1.25 eV": 25, "1.5 eV": 26, "2 eV": 33, "3 eV": 21, "5 eV": 4.3}, "colour_CIELAB": {"L*": 83, "a*": 0, "b*": -1, "C*": 1}, "sunlight_absorbed_by_an_opaque_piece_percent": 39, "daylight_through_a_10_nm_film_percent": 14, "width_of_hyperbolic_range_eV": 0.22, "absorption_of_a_small_sphere_in_water_um2_per_um3": {"400 to 700 nm": 9.9, "700 to 1350 nm": 4.6}, "mean_interband_ε2_from_800_to_2500_nm": 31}, "ground_state": {"method": "r²SCAN", "program": "dft", "energy_above_hull_meV_per_atom": 0, "magnetic_order": "none"}, "notes_on_the_results": {"notes": ["The free electrons' plasma energy is 4.17 eV (5.0 across c and 1.6 along c). The plasmon is given for light polarised across c, where the crystal conducts best. That polarisation's ε₁ first rises through zero at 1.34 eV, but with an ε₂ of 22 that is too damped to count as a plasmon. The lowest zero that is sharp, or has little loss, is the plasmon at 13.35 eV.", "Up to 8 eV, the mean ε₂ of the transitions between bands has a local peak of 34 at 1.9 eV. For light polarised across c, the ε₂ of the transitions between bands is already over 1 at 0.3 eV, the lowest energy that is looked at, so no onset is given. A clear window, in which it stays under 1 just above the plasmon, is looked for only where the plasmon lies under 5 eV.", "The absorption of a small sphere of it in water has no strong, clear peak between 0.5 and 5 eV, but rises to 88 μm² per μm³ by 5 eV. The sphere's plasmon needs ε₁ near −3.5 and a small ε₂.", "From 0.34 eV to 0.56 eV the crystal is hyperbolic: ε₁ is negative for one polarisation and positive for another, and in both larger in size than ε₂. The loss matters least at 0.41 eV, where ε is −114 + 79i across c and 41 + 29i along c. Its lower end is set by the positive ε₁, and just beyond it ε is 33 + 35i along c. Its upper end is set by the negative ε₁, and just beyond it ε is −50 + 51i across c."]}, "run_times": {"this_property": ["r²SCAN single point with independent-particle optics (10 atoms, 300 k-points, 69 empty bands, k·p interpolation between the k-points): 4.7 min on 4 vCPUs (AMD EPYC)."]}}